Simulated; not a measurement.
{"formula": "LaFePdSb2", "space_group": "P2_1/m", "property": "orbital make-up of the electronic states", "method": {"name": "r²SCAN, with Löwdin's projections of the states", "program": "our DFT code", "known_error": "In our tests on 61 crystals, our DFT code and VASP agreed within 0.05 eV on a centre and 1 point on a share nine times in ten, but another choice of orbitals often changes a share by 10 to 60% of itself, and typically moves a centre by 0.1 eV, or by 0.3 for an early metal's d and 0.7 for a metal's p."}, "notes": ["Our DFT code projects the states on free atoms' orbitals, made orthogonal by Löwdin's method, and our own script averages over energy, so counts and shares are approximate.", "A shell's centre is the mean energy of the middle 80% of its filled states, over all its element's atoms, and its marks are the means around their 10% and 90% points. Its count includes its share of the bonds, so a formally empty shell has one too.", "Energies are from the Fermi level, and states are counted down to −12 eV, or −17 for La 5d, Sb 5s and Sb 5p. A shell may have gaps between its marks, so its centre is a mean and needn't be a level. Weight in a distant band can pull a mark far out, and the centre too.", "Densities of states are of both spins, and are converged to about 5%, except beside narrow peaks and in dips. Those at the Fermi level are averaged over about 0.1 eV, so beside a steep edge they take in its tail.", "The rest of the states lies in shells that aren't named, such as most elements' outer s, or in no orbital, as between the atoms. Most metals' empty p shells aren't projected on, so their neighbours' counts and shares take in part of that weight.", "The d shell of La is wide enough to take in part of the neighbours' states, so its weight in the filled states and at the Fermi level can be too high.", "The f shell of La is empty in the free atom, so its count is mixed in from other states, and its weight in the filled states and at the Fermi level depends much on the projection.", "These states are calculated without spin–orbit coupling, which would split Sb 5p.", "The remaining notes are on the crystal's structure and ground state.", "r²SCAN puts the magnetic metals Cr, Fe and Co too low in energy beside many of their compounds, so one that has been made can seem unstable, most of all where that element is among its competing phases.", "r²SCAN can give a metal moments that are too large, or that the real one lacks, and can choose the wrong order."], "caution": "The crystal's structure or ground state is in some doubt; see the notes after the results.", "structure": {"cell": {"a": 4.718, "b": 4.781, "c": 9.89, "beta": 91.1}, "sites": [["La", "2e", 0.2379, 0.25, 0.2576], ["Fe", "2e", 0.1911, 0.25, 0.893], ["Pd", "2e", 0.7073, 0.25, 0.4964], ["Sb", "2e", 0.2223, 0.25, 0.6364], ["Sb", "2e", 0.7108, 0.25, 0.0074]], "relaxed_in": "r²SCAN", "starting_structure": "a calculated one from the Open Quantum Materials Database"}, "values": {"filled_shells": {"La 5d": {"electrons_per_atom": 2.2, "centre_eV": -2.57, "lower_mark_eV": null, "upper_mark_eV": -0.5}, "La 4f": {"electrons_per_atom": 0.2, "centre_eV": -1.66, "lower_mark_eV": -4.7, "upper_mark_eV": -0.2}, "Fe 3d": {"electrons_per_atom": 6.8, "centre_eV": -2.46, "lower_mark_eV": -4.2, "upper_mark_eV": -0.6}, "Pd 4d": {"electrons_per_atom": 9.4, "centre_eV": -3.1, "lower_mark_eV": -4.5, "upper_mark_eV": -1.5}, "Sb 5s": {"electrons_per_atom": 1.6, "centre_eV": -9.92, "lower_mark_eV": -11.3, "upper_mark_eV": -5.3}, "Sb 5p": {"electrons_per_atom": 3.6, "centre_eV": -3.44, "lower_mark_eV": -5.5, "upper_mark_eV": -0.9}}, "states_at_the_fermi_level_per_eV_per_atom": 0.39, "mean_states_per_eV_per_atom_in_ranges_from_the_fermi_level": {"−1.5 to 0 eV": 0.76, "−0.3 to 0 eV": 0.44, "0 to 0.3 eV": 0.37, "0 to 1.5 eV": 0.52}, "shares_at_the_fermi_level_percent": {"Fe 3d": 30, "Sb 5p": 27, "La 5d": 18, "Pd 4d": 10, "La 4f": 6, "Sb 5s": 2, "the rest": 8}, "states_at_the_fermi_level_per_eV_per_atom_of_its_element": {"La 5d": 0.35, "La 4f": 0.11, "Fe 3d": 0.59, "Pd 4d": 0.2, "Sb 5s": 0.022, "Sb 5p": 0.26}}, "ground_state": {"method": "r²SCAN", "program": "our DFT code", "energy_above_hull_meV_per_atom": 131, "magnetic_order": "antiferromagnetic"}, "notes_on_the_results": {"notes": ["Part of La 5d lies far down, among the s bands, which pull its lower mark down to −7.8 eV, so that isn't given as a value.", "Within 1.5 eV of the Fermi level the density of states, per eV and atom and averaged over about 0.1 eV, is highest (0.96) at −0.90 eV. Within 1.5 eV of the Fermi level it is lowest (0.36) at +0.25 eV.", "The remaining notes are on the crystal's structure and ground state.", "The crystal's relaxation began in space group P4/nmm with 10 atoms in the primitive cell, and didn't keep that symmetry.", "The pattern of the opposed spins is in doubt, since the order that was lowest in rougher runs seems to lack a change of structure by which the ground state gained."]}, "run_times": {"this_property": ["Our DFT code, r²SCAN single point with density of states (20 atoms, 128 k-points, 686-point k-mesh for the density of states, spin-polarised): 9.2 min on 16 vCPUs (Intel Xeon)."]}}